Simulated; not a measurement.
{"formula": "Nb7P4", "space_group": "C2/m", "property": "Bader charges", "method": {"name": "r²SCAN, with Bader's analysis of the density", "program": "our DFT code", "known_error": "In our tests on over 100 crystals, our DFT code's and VASP's mean charges of an element differed by 0.01 e in the median, and by about 0.3 e at most, in perchlorates, where our DFT code's match a calculation with all the electrons."}, "notes": ["Sites are numbered by element in the order of the structure's list, and are given only where an element's atoms differ by 0.05 e or more.", "A Bader charge is not an oxidation state: in a salt it's usually smaller, and in an alloy it also counts how the atoms share the space.", "Our own script averages the atoms' charges, and gives any maximum of the density on a bond between two like atoms of a non-metal or metalloid to those atoms.", "Electrons between the atoms, as in an electride, count as an atom's unless the density has a maximum there."], "structure": {"cell": {"a": 14.994, "b": 3.451, "c": 13.877, "beta": 104.83}, "sites": [["Nb", "2a", 0, 0, 0], ["Nb", "2d", 0, 0.5, 0.5], ["Nb", "4i", 0.0035, 0, 0.6652], ["Nb", "4i", 0.175, 0, 0.5408], ["Nb", "4i", 0.1951, 0, 0.3119], ["Nb", "4i", 0.2096, 0, 0.8], ["Nb", "4i", 0.3375, 0, 0.0276], ["Nb", "4i", 0.4314, 0, 0.8276], ["P", "4i", 0.0641, 0, 0.8494], ["P", "4i", 0.1741, 0, 0.1123], ["P", "4i", 0.3694, 0, 0.3358], ["P", "4i", 0.3737, 0, 0.602]], "relaxed_in": "r²SCAN", "starting_structure": "a measured one from the Crystallography Open Database"}, "values": {"mean_charges_e": {"Nb": 0.9, "P": -1.57}, "charges_of_unlike_sites_e": {"Nb1": 0.76, "Nb2": 0.71, "Nb3": 0.98, "Nb4": 0.97, "Nb5": 0.71, "Nb6": 1.01, "Nb7": 0.95, "Nb8": 0.91, "P1": -1.46, "P2": -1.66, "P3": -1.53, "P4": -1.63}, "mean_basin_volumes_Å3": {"Nb": 14.6, "P": 17.7}}, "ground_state": {"method": "r²SCAN", "program": "our DFT code", "energy_above_hull_meV_per_atom": 0, "magnetic_order": "none"}, "run_times": {"this_property": ["Our DFT code, r²SCAN single point with Bader charges (22 atoms, 300 k-points): 31 s on 16 vCPUs (AMD EPYC)."]}}